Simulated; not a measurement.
{"property": "adsorption energy", "adsorbate": "MoO2Cl2", "adsorbate_name": "dichlorodioxomolybdenum", "adsorbate_formula": "Cl2MoO2", "surface": "Pt(111), with a quarter layer of O in fcc hollows (2×2)", "series": ["Adsorption of MoO2Cl2 on metals with adsorbed O, changing the metal, with its usual cover of O"], "definition": "The energy of the slab with one adsorbate, less those of the relaxed clean slab and the free adsorbate, so that a negative one means binding. It has no zero-point, thermal or spin–orbit term.", "method": "Plane-wave PAW DFT, with a dipole correction and Gaussian smearing of 0.2 eV, extrapolated to none. r²SCAN+rVV10 relaxed the slabs at a cutoff of 570 eV with a shifted 2×2 mesh, and their energies are single points with a Γ-centred 3×3 mesh. rev-vdW-DF2 and vdW-DF2 each relaxed the lowest structure and its references again, with no search of its own (so a looser form may be lower in it) and with the slab scaled to its own lattice, at 510 eV (570 for vdW-DF2). The free adsorbate is in a box, at Γ with 0.01 eV of smearing. The DFT code's cutoffs are the middle of a smooth edge, and its single points have its search for lower electronic states. The slab's runs have no spin, and that with the adsorbate was tested for a magnetic state.", "slab": "The slab was cut from the bulk crystal, with 4 atomic layers. The lowest 2 are held at the bulk's places. Its cell has 64 Pt and 4 O, and one adsorbate on one side, which is 0.94 per nm².", "search": "The learned potential PET-MAD with D3 and another learned potential proposed poses from 208 starts and 48 further moves. DFT took a few steps in 10 trials, and went on to relax 3. The search was for the whole molecule, and didn't look for its reactions, whose products may lie much lower. Starts were put in contact, so a barrier may lie between the gas and a structure here.", "known_errors": "This sort of face wasn't checked against measurements. On others r²SCAN+rVV10 mostly bound small adsorbates too strongly, with mean errors of 23% for atoms, radicals and CO on bare metals, 31% for other molecules there and 41% on bare conducting compounds. Against the RPA on its own structures, on Cu, Ru, Mo and TiN, r²SCAN+rVV10 bound molecules more strongly by 0.42 eV on average (44%, in 38 cases), and atoms and radicals by 0.45 eV (12%, in 17). rev-vdW-DF2 did so by 21% and 13%. In 70 random cases, two searches that were at least as thorough as this one differed by over 0.05 eV in five (by up to 1.2 eV, or about 50%), and in a sixth only one of them found a minimum with the molecule whole. So a lower structure is missed in a few per cent or more. In 25 cases, 1.3 to 2 times the area moved the energy by 0.02 eV on average (1%), and 0.19 at most. On ten metallic faces two more held layers moved CO's and O's energies by 0.06 eV on average (2%), and by 0.13 at most.", "doubts": ["Some of these results are doubtful; see the notes after them."], "adsorption_energy_eV": {"r²SCAN+rVV10": -2.07, "rev-vdW-DF2": -1.68, "vdW-DF2": null}, "why_null": {"vdW-DF2": "It didn't keep this form in that functional. It is split into ClMoO2 (bonded to the surface's O and Pt) and Cl (bonded to the surface's Pt). Within the adsorbate 1 Mo–Cl bond opened. Within the slab 2 Pt–O bonds opened."}, "agreement": "The 2 functionals agree on the sign. They span 0.39 eV, or 19% of r²SCAN+rVV10's value.", "in_r²SCAN+rVV10": {"geometry": {"about": "A bond here is a distance within 0.4 Å of the sum of two covalent radii, or 0.3 Å with H.", "binding": "Its Mo is bonded to 1 O of the surface; 1 of its O is bonded to 1 Pt of the surface; 2 of its Cl are each bonded to 1 Pt of the surface. Within the slab 2 Pt–O bonds opened.", "bonds_to_the_surface": {"adsorbate Mo (which had bonds to 2 Cl and 2 O) to surface O (which had bonds to 3 Pt)": {"ang": [1.81], "bond_index_ICOBI": [1.19]}, "adsorbate O (which had bonds to 1 Mo) to surface Pt (which had 1 O among its neighbours)": {"ang": [2.02], "bond_index_ICOBI": [0.39]}, "adsorbate Cl (which had bonds to 1 Mo) to surface Pt (which had 1 O among its neighbours)": {"ang": [2.42], "bond_index_ICOBI": [0.3]}, "adsorbate Cl (which had bonds to 1 Mo) to surface Pt": {"ang": [2.42], "bond_index_ICOBI": [0.3]}}, "height_of_its_lowest_O_over_the_outermost_O_ang": 0.66, "its_most_changed_bonds_free_and_adsorbed_ang": {"Mo–Cl": [[2.249, 2.484], [2.249, 2.479]], "Mo–O": [[1.675, 1.808], [1.675, 1.678]]}, "largest_move_in_the_slab_but_for_H_ang": {"O": 2.02}, "shortest_distance_to_its_periodic_images_ang": 7.27}, "parts_of_the_energy_eV": {"straining_the_slab": 2.46, "straining_the_adsorbate": 2.63, "joining_the_two_in_those_shapes": -7.16}, "rVV10's_term_within_the_whole_eV": -0.69, "bader_charges_e": {"net_on_the_adsorbate's_atoms": 0.04, "at_its_closest_bonds_before_and_after": {"adsorbate Mo (which had bonds to 2 Cl and 2 O)": [2.46, 2.52], "surface O (which had bonds to 3 Pt)": [-0.74, -0.86], "adsorbate O (which had bonds to 1 Mo)": [-0.75, -0.86], "surface Pt (which had 1 O among its neighbours)": [0.24, 0.23]}}, "dipole_of_the_free_adsorbate_debye": 1.22, "work_function_clean_and_covered_eV": [5.89, 6.2], "d_band_centre_of_the_clean_site_from_the_fermi_level_eV": {"Pt": -2.85}, "vibrations": {"about": "Harmonic and unscaled. The slab is fixed but for atoms bonded to the adsorbate (unless 6.5 or more times as heavy as their partner), so some modes are partly the slab's. The zero-point change is with all of it fixed. The adsorbed list has only modes with over 12% of their kinetic energy on the adsorbate, so it may lack the Mo–O stretching against the surface, in which mostly the slab's lighter atom moves. Modes against the surface are rough, and those under 100 cm⁻¹ aren't listed.", "free_per_cm": [1036, 1007, 458, 440, 344, 240, 207, 177, 117], "adsorbed_per_cm": [1011, 755, 733, 457, 435, 297, 279, 258, 245, 228, 219, 213, 155, 145, 127, 116], "change_of_zero_point_energy_on_adsorption_eV": 0.03}, "other_relaxed_structures": [{"binding": "Its Mo is bonded to 1 O and 1 Pt of the surface; 2 of its Cl are each bonded to 1 Pt of the surface; 1 of its O is bonded to 1 Pt of the surface. Within the slab 2 Pt–O bonds opened.", "closest_bonds": ["adsorbate Mo (which had bonds to 2 Cl and 2 O) to surface O (which had bonds to 3 Pt), 1.80 Å", "adsorbate Cl (which had bonds to 1 Mo) to surface Pt, 2.37 Å"], "energy_from_the_same_zero_eV": -1.82}, {"binding": "It is split into ClMoO2 (bonded to the surface's O and Pt) and Cl (bonded to the surface's Pt). Within the adsorbate 1 Mo–Cl bond opened. Within the slab 2 Pt–O bonds opened.", "energy_from_the_same_zero_eV": -1.92}], "structure": {"about": "In Å, from the slab's nearest atom, with z along the outward normal.", "cell_ang": [[11.102, 0.0, 0.0], [-5.551, 9.615, 0.0], [0.0, 0.0, 29.0]], "adsorbate": ["Mo -1.64 0.01 0.76", "O -1.64 0.03 2.44", "O -3.28 0.00 -0.01", "Cl -1.64 -2.45 0.46", "Cl -1.64 2.47 0.41"], "nearest_atoms_of_the_slab": ["O 0.00 0.00 0.00", "Pt -3.06 -0.02 -2.01", "Pt -1.63 -2.38 -1.95", "Pt -1.64 2.42 -2.01", "Pt -0.22 -0.02 -2.01", "Pt -5.78 0.05 -2.08", "Pt -4.45 2.37 -2.07", "Pt -4.43 -2.41 -2.15", "O -4.42 4.02 -0.89", "O 1.15 4.02 -0.90", "Pt -2.97 -4.76 -2.05", "Pt -2.99 4.86 -2.02", "Pt -0.29 4.86 -2.04", "Pt -0.31 -4.77 -2.07", "Pt 1.16 2.37 -2.07", "Pt 1.16 -2.41 -2.15"]}}, "as_the_other_functionals_relaxed_it": {"rev-vdW-DF2": {"lattice_longer_by_percent": 0.7, "bond_from_its_Mo_to_O_ang": 1.82}}, "orbital_levels_from_the_vacuum_eV": {"about": "An empty level within 1.2 eV of the vacuum is left out.", "r²SCAN+rVV10": {"free_adsorbate": {"highest_filled": -8.68, "lowest_empty": -4.51}}}, "notes_on_the_results": {"doubts": ["In r²SCAN+rVV10, the DFT code gave the warning unconfirmed_nonmagnetic_state for the slab with the adsorbate."]}, "runs_below": "They are those on the slab with its adsorbate, and any that ran out of memory. The references' had like inputs, and are left out with their warnings. The first steps were stopped after six on purpose, which the DFT code can call a failure.", "run_times": ["relaxations with a learned potential, and not DFT (73 atoms): 25 s on one shared H100.", "search for poses with the learned potential PET-MAD-S 1.6.0 and D3 (73 atoms): 709 s on 16 vCPUs (Intel Xeon).", "r²SCAN+rVV10 first steps from several poses in the DFT code, 3 runs (73 atoms): 573 to 2,571 s each on 8 vCPUs (AMD EPYC, Intel Xeon).", "r²SCAN+rVV10 relaxation (73 atoms): 379 s on 8 vCPUs (AMD EPYC).", "r²SCAN+rVV10 forces at displaced structures, for vibrations, in the DFT code (73 atoms): 3,707 s on 8 vCPUs (AMD EPYC).", "r²SCAN+rVV10 single point (73 atoms): 2,146 s on 16 vCPUs (AMD EPYC).", "r²SCAN+rVV10 single point, 2 runs (73 atoms): 413 to 510 s each on 8 vCPUs (AMD EPYC).", "rev-vdW-DF2 relaxation (73 atoms): 168 s on 8 vCPUs (Intel Xeon).", "rev-vdW-DF2 single point (73 atoms): 174 s on 8 vCPUs (Intel Xeon).", "vdW-DF2 relaxation (73 atoms): 1,532 s on 8 vCPUs (Intel Xeon).", "vdW-DF2 single point (73 atoms): 169 s on 16 vCPUs (Intel Xeon)."]}